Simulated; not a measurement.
{"formula": "DyAl2", "space_group": "Fd-3m", "property": "relaxed structure and formation energy", "method": {"name": "r²SCAN", "program": "our DFT code", "known_error": "On compounds of trivalent lanthanides with 4f in the core in our tests, it missed measured volumes by 1.5% and five formation enthalpies by 0.1 eV per atom on average. Its competing phases and elements may have used one too. Put on one zero, their energies agreed within 0.13 meV per atom in nine of ten, but about one magnetic run in fifty ended in another state."}, "notes": ["A learned potential took the relaxation's first steps, and DFT finished it. No distortion of lower symmetry was looked for, except any that an order of spins or orbitals brings, so the crystal may be unstable against one.", "The hull is built from a list of measured and predicted phases of these elements, in the same method. Most of those were relaxed by a learned potential and then loosely by DFT, which in a few left the potential's cell as it was.", "The states at the Fermi level are averaged over about 0.1 eV.", "The formation energy is relative to hcp Dy (taken without spin, though weak 5d moments would lower it by about 20 meV per atom) and fcc Al.", "Dy is calculated as trivalent, with its 4f electrons held in the core, so their moment and levels are left out. Its PAW file is pslibrary's, regenerated with an added f projector that was set by agreement with VASP.", "Holding 4f in the core leaves false steps in formation energy from one lanthanide to the next. The energy above the hull mostly cancels these steps. A frozen 4f shell overstates the lanthanides' contraction. In our r²SCAN tests against measured cells, insulators' volumes were typically 2% too large with Pr or Nd and 1 to 2% too small with Dy to Tm, against 0.5% too large with Y, La or Lu."], "caution": "Some of these results are doubtful; see the notes after them.", "values": {"formation_energy_eV_per_atom": -0.591, "energy_above_hull_meV_per_atom": 0, "band_gap_eV": 0.0, "states_at_fermi_level_per_eV_per_atom": 0.69, "unenhanced_sommerfeld_coefficient_mJ_per_K2_per_mol_of_atoms": 1.63, "density_g_per_cm3": 5.99, "volume_Å3_per_atom": 19.99, "magnetic_order_without_4f_moments": "none", "dimensions_of_bonding": 3, "is_polar": false, "nearest_neighbours_Å": {"Al–Al": 2.77, "Dy–Al": 3.25}, "neighbours": {"Dy": "12 Al at 3.25 Å and 4 Dy at 3.39 Å", "Al": "6 Al at 2.77 Å and 6 Dy at 3.25 Å [icosahedron]"}, "lowest_mixture_of_other_formulas": [{"formula": "Dy3Al5", "space_group": "Pnma", "share_of_atoms": 0.667, "formation_energy_eV_per_atom": -0.509, "structure_is_by_analogy": true}, {"formula": "DyAl3", "space_group": "P6_3/mmc", "share_of_atoms": 0.333, "formation_energy_eV_per_atom": -0.477, "structure_is_from": "the Materials Project"}], "energy_above_that_mixture_meV_per_atom": -93}, "measured": ["The measured magnetic order is ferromagnetic, at 2 K, by magnetometry, on a polycrystal (Pathak et al., Journal of Alloys and Compounds, 2018). The calculation holds the 4f electrons of Dy in the core, and so leaves out their moments.", "The measured net moment is 9.95 ± 0.1 μB per formula unit, extrapolated to infinite field, at 2 K, by magnetometry, on a polycrystal (Pathak et al., Journal of Alloys and Compounds, 2018). The calculation holds the 4f electrons of Dy in the core, and so leaves out their moments.", "The measured Curie temperature is 62.1 K, by magnetometry, on a polycrystal (Pathak et al., Journal of Alloys and Compounds, 2018). The calculation holds the 4f electrons of Dy in the core, and so leaves out their moments.", "The measured effective moment of the f ion is 10.6 μB, from the ac magnetic susceptibility, on a polycrystal (Pathak et al., Journal of Alloys and Compounds, 2018).", "The measured melting point is 1773 K, from an assessed phase diagram (assessed by the Alloy Phase Diagram Program).", "A real order can be non-collinear, or repeat over a longer distance than any of the few arrangements that are calculated.", "A measured moment includes the orbital part, which a calculation without spin–orbit coupling leaves out.", "Measured: density 5.965 g/cm³ (X-ray density)."], "structure": {"origin_choice": 2, "cell": {"a": 7.828}, "sites": [["Dy", "8a", 0.125, 0.125, 0.125], ["Al", "16d", 0.5, 0.5, 0.5]], "relaxed_in": "r²SCAN", "before_relaxation": {"source": "a calculated one from the Materials Project", "space_group": "Fd-3m", "origin_choice": 2, "cell": {"a": 7.826}, "sites": [["Dy", "8a", 0.125, 0.125, 0.125], ["Al", "16d", 0.5, 0.5, 0.5]]}}, "notes_on_the_results": {"notes": ["Learned potentials relaxed some other structures of this formula and put them higher, and DFT didn't calculate them, so one may still be lower. The nearest is in space group P6/mmm, and is estimated to lie about 45 meV per atom higher.", "The relaxed crystal is itself among the listed phases, one from the Materials Project, and the Materials Project or the COD lists a sample in its space group.", "No lower state came from starting with parallel or opposed spins."]}, "run_times": {"relaxation_and_ground_state": ["The learned potential PET-OMat, first guess at the structure, which DFT may not use (6 atoms): 11 s on 4 vCPUs (AMD EPYC).", "Our DFT code, r²SCAN single point, 9 runs (6 atoms): from 6 s (8×8×8 k-mesh, light settings) to 12 s (4×4×4 k-mesh, spin-polarised) on 4 vCPUs, summing to 76 s.", "Our DFT code, r²SCAN single point, 3 runs (12 atoms, spin-polarised, light settings): from 5 s (256 k-points) to 8 s (216 k-points) on 16 vCPUs (AMD EPYC), summing to 20 s.", "Our DFT code, r²SCAN relaxation (6 atoms, 7×7×7 k-mesh, 8 steps): 14 s on 4 vCPUs (AMD EPYC).", "Our DFT code, r²SCAN single point with band energies (6 atoms, 7×7×7 k-mesh, bands at 72 k-points): 12 s on 4 vCPUs (Intel Xeon).", "Together these used 13 vCPU-minutes."]}}